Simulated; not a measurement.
{"material": "Fddd TiSi₂(111) on Cmc2₁ MoP₂(111)", "family": "joints between two conductors", "design": {"substrate": "MoP2", "film": "TiSi2", "fit": 1}, "method": "One abrupt interface between two stoichiometric slabs in vacuum, at 0 K, with the film strained to the substrate. Indices are on the axes of each space group's standard setting. Each crystal was relaxed beforehand in r²SCAN+rVV10 in VASP. The learned potential PET-MAD ranked its faces and endings, and with D3 chose the arrangement, and but for magnetic metals and some other magnets set the film's thinning and inner displacements and each slab's far face, which DFT holds as they are. r²SCAN+rVV10 in our DFT code (PAW, 480 eV, dipole correction) relaxed up to 6 Å on each side of the interface, and the same atoms of each slab alone, for up to three pairs of endings. The values are those of the pair with the highest work of separation less the cost of its two cuts, which is the potential's less what the bare slabs gain in DFT.", "check_against_measurements": {"summary": "The works were compared with published values for 30 pairs. The 6 pairs of solid elements, whose values rest on estimated surface energies, were 0.27 J/m² off (root mean square), but the 24 of a metal on a carbide, nitride or boride, mostly measured as liquid drops and then raised by 28% (the median by which the solid metals' calculated surface energies exceed their liquids' measured surface tensions), were 1.3 J/m² too high on average, and their differences hardly beat predicting none (1.15 against 1.26 J/m²). The work functions of 41 faces, nearly all of elements, were 0.31 eV off, and 0.11 eV too low on average. Works between other compounds, and the distance, are unchecked. About a fifth of the library was added after this comparison: most of its magnets, ordered alloys and semimetals, every crystal of over 24 atoms, and those with Pr, Nd or a noble gas.", "properties": {"work of separation": {"bar": "missed, with an error in a change of 1.18 J/m², against a bar of 0.45 and 1.44 for predicting no change", "least_change_taken_as_resolved": "1.45 J/m²"}, "contact potential": {"bar": "missed, with an error in a change of 0.41 eV, against a bar of 0.30 and 0.82 for predicting no change", "least_change_taken_as_resolved": "0.45 eV"}}}, "warnings": ["Nothing tests how far the two crystals would react in time, or whether this interface could be grown. Other faces, endings or oxygen contents can give very different values."], "caution": "Some of these results are doubtful; see the notes after them.", "substrate": {"formula": "MoP2", "space_group": "Cmc2_1", "lattice_lengths_A": [3.156, 11.183, 4.99], "face": "(111)", "cells_in_the_ending": 1, "outer_planes_before_relaxing": "MoP₂, P at 0.5 Å, Mo at 1.0 Å, P at 1.4 Å", "on_the_relaxed_bare_face": "each element's outermost atom lies at a depth of 0.0 Å for P and 0.3 Å for Mo", "bare_work_function_eV": 4.86}, "film": {"formula": "TiSi2", "space_group": "Fddd", "lattice_lengths_A": [4.777, 8.226, 8.508], "face": "(111)", "cells_in_the_ending": 1, "outer_planes_before_relaxing": "Si, Si at 0.9 Å, Ti at 1.3 Å, Ti at 2.2 Å (the cut goes through a plane of Si₂, and leaves it partly filled, with Si)", "on_the_relaxed_bare_face": "each element's outermost atom lies at a depth of 0.0 Å for Si and 1.0 Å for Ti", "note": "The lattice lengths are the unstrained crystal's, and the bare levels the strained film's.", "bare_work_function_eV": 4.59}, "fit": "3 cells of TiSi₂(111) on 2 of MoP₂(111), with [01-1] along [10-1], in 67.9 Å² and 132 atoms; the film is strained by +4.7% and −3.9% in the plane and −0.2% along its normal", "values": {"work_of_separation_J_per_m2": 2.49, "shortest_distance_across_A": 2.26, "contact_potential_eV": -0.27}, "standard_errors": {}, "definitions": {"work_of_separation_J_per_m2": "The energy to part the interface into two relaxed slabs, with the film still strained.", "shortest_distance_across_A": "The shortest distance between an atom of the substrate and one of the film.", "contact_potential_eV": "The film's work function less the substrate's, on the bare faces that join."}, "search": ["the learned potential PET-MAD, with D3's dispersion, relaxed 32 placings, and has a work of separation of 2.98 J/m² for this one", "MoP₂ ends, before relaxing and in one cell of its face, in MoP₂, P at 0.5 Å, Mo at 1.0 Å, P at 1.4 Å", "TiSi₂ ends, before relaxing and in one cell of its face, in Si, Si at 0.9 Å, Ti at 1.3 Å, Ti at 2.2 Å (the cut goes through a plane of Si₂, and leaves it partly filled, with Si)"], "other_endings": [], "bonding": "shortest distance across 2.26 Å (Si–P, the film's atom first); contacts within 1.17 times their covalent radii and 0.7 Å of both atoms' shortest: Si–P 10.3 per nm² at 2.26–2.55 Å, Si–Mo 11.8 per nm² at 2.45–2.90 Å, Ti–P 8.8 per nm² at 2.45–2.83 Å, Ti–Mo 2.9 per nm² at 2.91–3.08 Å", "structure": {"cell_A": [[0.857, 5.842, 0.0], [-11.62, 0.0, 0.0], [0.0, 0.0, 40.32]], "symbols": "P Mo P P Mo P P Mo P P Mo P P Mo P P Mo P P Mo P P Mo P P Mo P P Mo P P Mo P P Mo P P Mo P P Mo P P Mo P P Mo P P Mo P P Mo P P Mo P P Mo P Si Si Ti Ti Si Si Si Si Ti Ti Si Si Si Si Ti Ti Si Si Si Si Ti Ti Si Si Si Si Ti Ti Si Si Si Si Ti Ti Si Si Si Si Ti Ti Si Si Si Si Ti Ti Si Si Si Si Ti Ti Si Si Si Si Ti Ti Si Si Si Si Ti Ti Si Si Si Si Ti Ti Si Si", "substrate_atoms": 60, "positions_from_the_learned_potential_A": [[-2.8, 1.03, 6.81], [-2.68, 3.26, 7.37], [-0.58, 4.48, 7.65], [-3.46, 5.56, 7.71], [-0.71, 0.91, 8.06], [-4.97, 2.86, 8.09], [-2.06, 2.5, 9.43], [-1.87, 4.96, 9.76], [-0.54, 0.14, 10.29], [-3.48, 1.33, 10.55], [0.14, 2.53, 10.56], [-4.08, 4.42, 10.77], [-1.17, 4.09, 11.96], [-1.86, 0.7, 12.33], [-5.49, 1.74, 12.9], [-2.59, 2.95, 13.12], [-4.8, 4.12, 13.15], [-4.08, 0.19, 13.38], [-0.33, 5.65, 14.53], [-1.02, 2.26, 14.91], [-4.61, 3.35, 15.53], [-1.75, 4.52, 15.7], [-3.92, 5.68, 15.77], [-3.21, 1.78, 15.98], [-0.28, 1.34, 17.06], [-0.3, 3.77, 17.47], [-3.77, 4.93, 18.32], [-1.77, 0.15, 18.32], [-3.89, 1.39, 18.25], [-2.31, 3.25, 18.74], [-8.61, 1.03, 6.81], [-8.49, 3.26, 7.37], [-6.39, 4.48, 7.65], [-9.27, 5.56, 7.71], [-6.52, 0.91, 8.06], [-10.78, 2.86, 8.09], [-7.87, 2.5, 9.43], [-7.68, 4.96, 9.76], [-6.34, 0.14, 10.29], [-9.29, 1.33, 10.55], [-5.67, 2.53, 10.56], [-9.89, 4.42, 10.77], [-6.98, 4.09, 11.96], [-7.67, 0.7, 12.33], [-11.3, 1.74, 12.9], [-8.4, 2.95, 13.12], [-10.61, 4.12, 13.15], [-9.89, 0.19, 13.38], [-6.1, 5.68, 14.57], [-6.78, 2.31, 14.93], [-10.48, 3.3, 15.39], [-7.48, 4.54, 15.82], [-9.73, 5.65, 15.75], [-9.01, 1.79, 15.83], [-6.07, 1.44, 17.14], [-5.92, 3.93, 17.69], [-9.68, 4.32, 17.83], [-7.64, 0.39, 18.26], [-9.59, 1.86, 18.15], [-7.84, 3.37, 19.16], [-4.09, 1.34, 33.51], [-7.64, 2.93, 32.86], [-6.37, 0.72, 32.54], [-5.25, 3.4, 31.73], [-7.33, 5.03, 31.15], [-7.08, 1.9, 30.38], [-4.93, 5.47, 30.16], [-4.7, 2.43, 29.17], [-6.78, 3.97, 28.85], [-6.51, 0.83, 27.95], [-4.45, 4.35, 27.63], [-7.48, 5.13, 26.68], [-6.17, 2.88, 26.44], [-5.04, 5.6, 25.5], [-3.83, 3.29, 25.18], [-6.87, 4.03, 24.26], [-5.66, 1.7, 23.94], [-4.55, 4.49, 23.0], [-7.42, 0.27, 22.79], [-6.24, 2.98, 21.88], [-8.34, 4.5, 21.5], [-3.95, 3.46, 20.51], [-6.02, 4.96, 20.3], [-5.91, 2.09, 19.51], [-7.39, 5.24, 33.51], [-0.18, 0.98, 32.86], [-9.67, 4.62, 32.54], [-9.41, 1.46, 31.73], [0.13, 3.08, 31.15], [-10.39, 5.79, 30.38], [-9.09, 3.52, 30.16], [-8.85, 0.48, 29.17], [-10.94, 2.02, 28.85], [-9.82, 4.72, 27.95], [-8.61, 2.4, 27.63], [-0.02, 3.18, 26.68], [-10.33, 0.93, 26.44], [-9.2, 3.66, 25.5], [-7.99, 1.34, 25.18], [-11.03, 2.08, 24.28], [-8.96, 5.59, 23.98], [-8.72, 2.49, 23.02], [-10.73, 4.18, 22.81], [-10.5, 0.97, 21.93], [-0.97, 2.65, 21.5], [-8.11, 1.37, 20.59], [-10.17, 2.98, 20.53], [-9.21, 5.7, 19.54], [0.07, 3.29, 33.51], [-3.48, 4.88, 32.86], [-2.21, 2.67, 32.54], [-1.09, 5.35, 31.73], [-4.03, 1.13, 31.15], [-2.93, 3.84, 30.38], [-1.63, 1.57, 30.16], [-0.54, 4.38, 29.17], [-3.48, 0.07, 28.85], [-2.36, 2.77, 27.95], [-1.15, 0.45, 27.63], [-4.18, 1.24, 26.68], [-2.01, 4.82, 26.44], [-1.74, 1.71, 25.5], [0.32, 5.23, 25.18], [-3.57, 0.15, 24.25], [-1.5, 3.65, 23.96], [-1.26, 0.57, 23.01], [-3.29, 2.26, 22.75], [-2.18, 4.91, 21.85], [-5.1, 0.68, 21.47], [0.15, 5.29, 20.59], [-2.75, 1.05, 20.52], [-0.12, 1.62, 19.39]], "relaxed_positions_A": [[-2.8, 1.03, 6.81], [-2.68, 3.26, 7.37], [-0.58, 4.48, 7.65], [-3.46, 5.56, 7.71], [-0.71, 0.91, 8.06], [-4.97, 2.86, 8.09], [-2.06, 2.5, 9.43], [-1.87, 4.96, 9.76], [-0.54, 0.14, 10.29], [-3.48, 1.33, 10.55], [0.14, 2.53, 10.56], [-4.08, 4.42, 10.77], [-1.17, 4.09, 11.96], [-1.86, 0.7, 12.33], [-5.49, 1.74, 12.9], [-2.59, 2.95, 13.12], [-4.8, 4.12, 13.15], [-4.08, 0.19, 13.38], [-0.32, 5.66, 14.54], [-1.03, 2.25, 14.92], [-4.63, 3.34, 15.52], [-1.75, 4.52, 15.7], [-3.95, 5.69, 15.76], [-3.23, 1.76, 15.96], [-0.27, 1.37, 17.09], [-0.28, 3.78, 17.5], [-3.76, 4.94, 18.24], [-1.78, 0.16, 18.36], [-3.92, 1.4, 18.26], [-2.38, 3.31, 18.69], [-8.61, 1.03, 6.81], [-8.49, 3.26, 7.37], [-6.39, 4.48, 7.65], [-9.27, 5.56, 7.71], [-6.52, 0.91, 8.06], [-10.78, 2.86, 8.09], [-7.87, 2.5, 9.43], [-7.68, 4.96, 9.76], [-6.34, 0.14, 10.29], [-9.29, 1.33, 10.55], [-5.67, 2.53, 10.56], [-9.89, 4.42, 10.77], [-6.98, 4.09, 11.96], [-7.67, 0.7, 12.33], [-11.3, 1.74, 12.9], [-8.4, 2.95, 13.12], [-10.61, 4.12, 13.15], [-9.89, 0.19, 13.38], [-6.12, 5.68, 14.56], [-6.8, 2.29, 14.93], [-10.5, 3.31, 15.42], [-7.49, 4.53, 15.79], [-9.73, 5.65, 15.77], [-9.03, 1.79, 15.86], [-6.08, 1.43, 17.15], [-5.92, 3.92, 17.66], [-9.68, 4.31, 17.89], [-7.62, 0.37, 18.28], [-9.62, 1.8, 18.18], [-7.83, 3.37, 19.18], [-4.1, 1.37, 33.62], [-7.66, 2.96, 32.97], [-6.38, 0.75, 32.65], [-5.27, 3.43, 31.84], [-7.35, 5.05, 31.27], [-7.1, 1.92, 30.49], [-4.95, 5.49, 30.27], [-4.71, 2.46, 29.28], [-6.8, 3.99, 28.97], [-6.53, 0.85, 28.07], [-4.47, 4.38, 27.74], [-7.5, 5.16, 26.8], [-6.19, 2.9, 26.56], [-5.06, 5.63, 25.61], [-3.85, 3.31, 25.29], [-6.88, 4.04, 24.35], [-5.66, 1.71, 24.04], [-4.55, 4.45, 23.1], [-7.41, 0.27, 22.87], [-6.26, 2.94, 21.94], [-8.33, 4.48, 21.57], [-3.91, 3.4, 20.61], [-5.99, 4.94, 20.35], [-5.89, 2.05, 19.56], [-7.41, 5.26, 33.62], [-0.19, 1.01, 32.97], [-9.69, 4.64, 32.65], [-9.43, 1.48, 31.84], [0.11, 3.11, 31.27], [-10.4, 5.82, 30.49], [-9.1, 3.55, 30.27], [-8.87, 0.51, 29.28], [-10.96, 2.05, 28.97], [-9.83, 4.75, 28.07], [-8.63, 2.43, 27.74], [-0.04, 3.21, 26.8], [-10.34, 0.96, 26.56], [-9.22, 3.68, 25.61], [-8.01, 1.36, 25.29], [-11.04, 2.08, 24.35], [-8.95, 5.62, 24.08], [-8.72, 2.49, 23.11], [-10.74, 4.18, 22.9], [-10.5, 0.93, 21.98], [-0.96, 2.6, 21.61], [-8.09, 1.35, 20.63], [-10.19, 2.94, 20.55], [-9.22, 5.68, 19.62], [0.05, 3.32, 33.62], [-3.5, 4.9, 32.97], [-2.23, 2.7, 32.65], [-1.11, 5.38, 31.84], [-4.05, 1.16, 31.27], [-2.94, 3.87, 30.49], [-1.64, 1.6, 30.27], [-0.55, 4.4, 29.28], [-3.5, 0.1, 28.97], [-2.37, 2.8, 28.07], [-1.17, 0.48, 27.74], [-4.2, 1.26, 26.8], [-2.03, 4.85, 26.56], [-1.76, 1.74, 25.61], [0.31, 5.26, 25.29], [-3.58, 0.14, 24.34], [-1.51, 3.67, 24.06], [-1.27, 0.55, 23.11], [-3.28, 2.22, 22.86], [-2.18, 4.88, 21.9], [-5.09, 0.63, 21.57], [0.14, 5.25, 20.62], [-2.78, 1.0, 20.54], [-0.15, 1.62, 19.43]], "largest_force_eV_per_A": 0.075}, "notes_on_the_results": {"warnings": ["The joined cell has rearranged, moving an atom of Si in TiSi₂ by 2.6 Å, and another search could end elsewhere."]}, "run_times": ["structure search with the learned potential PET-MAD and D3 (132 atoms): 262 s on 16 vCPUs (AMD EPYC).", "r²SCAN+rVV10 relaxation of a slab in our DFT code, 3 runs (60 to 132 atoms): 68 to 208 s each on 16 vCPUs (AMD EPYC).", "r²SCAN+rVV10 single point of a slab in our DFT code, 3 runs (60 to 132 atoms): 47 to 258 s each on 16 vCPUs (AMD EPYC)."]}